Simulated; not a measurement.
{"material": "amorphous SiO₂/largely crystalline HfO₂ with an oxide layer of 50% Ti and 50% U", "family": "dipole layers between amorphous silica and largely crystalline hafnia", "design": {"dopant": "U", "codopant": "Ti", "share": 50}, "added_cations_1e14_per_cm2": {"Ti": 3.63, "U": 3.63}, "method": "Learned potentials made this structure. NEP89 quenched the two films, and PET-MAD relaxed them, and then, with every mass set to 25 u, melted the middle of the stack at 5000 K, held it at 3200 K for 4.5 ps, cooled it to 1400 K in 9 ps and then to 100 K, and relaxed it. r²SCAN at 500 eV (PAW, Γ point, dipole correction) then relaxed it for up to 12 steps, towards 0.12 eV/Å. Atoms tagged 0 stayed where the potentials put them, and those tagged 2 moved as one body. The undoped stacks' and crystalline oxides' values were calculated beforehand in the DFT code, with the same PAW files. A threshold shift is the vacuum step of a blank, which is the same stack with a layer of HfO₂, less this stack's.", "check_against_measurements": "This method missed its check: for six elements, differences between mean shifts were 0.32 V off, where 0.25 was allowed and predicting no change gives 0.44. That supports a large change's direction, and not its size. The other quantities are unchecked. Measured with Ti alone, in other stacks: about +0.25 V for 1 nm of its oxide (Maeng et al., Applied Physics Letters 96, 082905, 2010). No measured shift was compared for U.", "limits": "There is no silicon channel, gate metal or fixed charge, and the layer was put at the interface by hand. The potentials have no explicit long-range electrostatics. PET-MAD's energies favour large dipoles more than r²SCAN's do, so it probably exaggerates differences between layers. The slab's free faces can set its gap. The melt's height is fixed by an assumed volume for each oxide, which the added thickness mostly repeats.", "note": "This is one small glass. Its step scatters from glass to glass by 0.6 to 1.2 V, depending on the layer, so only the mean of many is a prediction. A state's shares are as the DFT code divides it among the atoms, and another division would give other shares.", "zero_of_the_shifts": "The blank only adds HfO₂ to HfO₂, which should shift nothing, yet its vacuum step lies 0.26 ± 0.05 V from that of the stack with no layer, for an unknown cause. So the zero of these shifts is unsure by about that much, and those from the blank were mostly more negative than the measured ones. This layer's mean shift is negative from the blank and positive from the stack with no layer, so the calculation doesn't show which way it moves a threshold.", "threshold_shift_of_all_cells_V": {"mean": -0.193, "standard_error": 0.068, "cells": 116, "mean_from_the_stack_with_no_layer": 0.072}, "r2SCAN": {"vacuum_step_hafnia_less_silica_eV": -1.324, "slab_gap_eV": 1.482, "highest_filled_state_shares": {"Si": 0.0, "O": 0.95, "Hf": 0.05, "Ti": 0.0, "U": 0.0}, "lowest_empty_state_shares": {"Si": 0.0, "O": 0.11, "Hf": 0.0, "Ti": 0.0, "U": 0.88}, "threshold_shift_V": -0.276, "largest_force_left_eV_per_angstrom": 0.081, "dopants": {"Ti": {"effective_coordination_number": 4.39, "oxygen_bond_angstrom": 1.862, "share_of_its_oxygens_on_Si": 0.29, "share_of_its_oxygens_on_Hf": 0.47}, "U": {"effective_coordination_number": 4.71, "oxygen_bond_angstrom": 2.035, "share_of_its_oxygens_on_Si": 0.39, "share_of_its_oxygens_on_Hf": 0.28}}, "Si_O_Si_bridges": 40, "oxygens_on_one_Si": 16, "O_O_bonds": 0}, "structure_from_the_learned_potentials": {"cell_angstrom": [10.5, 10.5, 30.0], "elements": "Si Si Si Si O Si O O O O O O O O Si O Si O O O O Si Si O Si O Si Si O Si O Si O O Si O O Si Si O Si O O O Si O Si O O O O O O O O Si O O O Si O O O O O O Si O O O Si O O O O Hf Hf Hf O O Hf O Hf O Hf O O Hf O O Hf Hf O O Hf Hf O O Hf Hf O O O O Hf O O Hf O Hf O O Hf O O O O O O O Hf O O O O Hf Hf O O O O O Hf Hf O O O O O O O O Hf Hf O O O O O O Ti U Ti O Ti Ti O O O O O O U O O O O O O U O U", "tags": "1011010101001010100110011001000000101001000111001101111100101101010111101222222221111221111221211111112211122121212122121112112122111222121222221111111111111111111111111111", "positions_angstrom": [[2.185, 0.916, 17.422], [0.029, 0.477, 6.397], [4.461, 1.18, 11.11], [1.48, 1.07, 10.109], [0.359, 4.674, 5.757], [6.692, 1.222, 13.064], [9.82, 3.483, 7.78], [5.096, 1.146, 12.605], [0.684, 6.24, 7.967], [3.815, 2.637, 20.584], [0.181, 1.954, 5.745], [3.672, 9.9, 8.049], [10.403, 7.32, 10.446], [10.15, 7.222, 5.768], [4.57, 3.901, 9.669], [7.643, 7.976, 5.846], [10.35, 6.035, 9.397], [6.54, 6.491, 7.644], [8.519, 3.264, 5.477], [5.032, 10.445, 10.213], [1.338, 8.92, 12.161], [5.299, 6.483, 8.656], [2.772, 0.63, 7.447], [3.313, 4.476, 10.509], [8.001, 9.721, 11.372], [7.267, 3.893, 7.699], [9.726, 9.904, 8.918], [10.048, 3.473, 10.963], [4.418, 3.445, 8.148], [9.18, 8.419, 6.273], [9.658, 9.838, 5.597], [4.358, 3.107, 6.578], [4.987, 6.878, 5.566], [2.139, 1.494, 8.675], [3.45, 3.022, 14.609], [1.559, 10.446, 6.605], [5.209, 6.228, 12.307], [0.732, 6.16, 6.337], [6.57, 6.749, 6.056], [5.301, 8.003, 9.215], [3.713, 6.039, 6.228], [9.44, 8.628, 7.892], [3.912, 6.239, 7.832], [5.022, 2.565, 10.464], [4.294, 9.245, 9.416], [6.072, 8.365, 19.923], [8.556, 4.02, 8.654], [9.779, 0.637, 7.841], [2.751, 10.448, 16.256], [2.466, 7.231, 17.535], [2.232, 6.563, 5.836], [0.495, 2.164, 10.752], [5.549, 5.231, 9.665], [9.381, 9.265, 12.071], [8.658, 3.258, 10.081], [10.435, 8.054, 11.937], [7.074, 5.351, 5.406], [8.817, 5.601, 8.977], [7.761, 5.743, 13.17], [9.993, 3.36, 6.168], [9.682, 3.705, 12.523], [2.807, 0.967, 11.11], [3.708, 4.437, 5.88], [0.595, 10.192, 9.804], [3.584, 1.677, 6.489], [3.691, 3.921, 13.284], [7.146, 3.866, 6.074], [0.343, 4.754, 10.299], [3.136, 8.576, 10.332], [8.389, 9.857, 9.804], [2.806, 8.261, 11.873], [5.812, 2.971, 5.844], [1.966, 0.021, 18.799], [0.646, 6.553, 24.541], [7.649, 6.553, 24.534], [4.149, 10.434, 23.064], [5.898, 2.598, 24.164], [7.648, 10.436, 23.065], [5.898, 4.069, 22.772], [9.401, 6.598, 22.579], [9.398, 2.598, 24.171], [4.22, 6.328, 15.44], [2.43, 1.144, 20.52], [0.538, 0.06, 20.932], [9.312, 1.486, 20.467], [5.9, 6.597, 22.578], [9.399, 4.069, 22.78], [5.912, 6.368, 16.562], [9.416, 5.242, 18.918], [4.34, 5.423, 20.669], [7.305, 9.416, 18.764], [7.649, 5.184, 23.061], [7.644, 3.746, 24.592], [9.473, 2.824, 18.662], [0.649, 5.186, 23.067], [5.431, 1.768, 17.125], [2.648, 1.664, 14.15], [8.846, 8.266, 19.474], [9.216, 1.525, 17.04], [3.838, 4.14, 19.23], [0.799, 2.518, 20.318], [6.187, 7.806, 14.651], [2.395, 1.349, 22.582], [2.397, 9.322, 22.78], [7.647, 3.951, 18.786], [8.579, 8.249, 15.269], [5.432, 0.02, 16.203], [0.646, 10.436, 23.067], [5.9, 1.346, 22.581], [6.022, 6.524, 20.392], [2.395, 6.6, 22.583], [0.454, 10.103, 14.609], [4.148, 5.185, 23.063], [7.042, 0.104, 14.169], [4.15, 6.551, 24.537], [6.561, 8.209, 17.226], [9.397, 9.32, 22.775], [4.149, 3.744, 24.59], [7.279, 5.133, 15.746], [5.899, 9.318, 22.774], [5.787, 1.56, 20.482], [4.178, 0.191, 20.959], [9.283, 0.277, 18.852], [0.648, 1.304, 24.542], [3.718, 9.083, 12.944], [9.598, 6.615, 20.44], [2.398, 2.598, 24.167], [1.942, 4.481, 18.486], [7.647, 8.995, 24.592], [0.645, 8.996, 24.592], [0.733, 7.693, 20.169], [0.489, 5.112, 20.91], [0.272, 9.237, 19.133], [2.397, 7.848, 24.168], [4.149, 8.993, 24.591], [0.648, 3.746, 24.594], [3.387, 1.952, 17.89], [7.648, 1.303, 24.541], [7.612, 0.242, 20.903], [4.148, 1.302, 24.536], [2.398, 4.071, 22.778], [9.398, 1.349, 22.585], [5.899, 7.847, 24.164], [9.397, 7.847, 24.165], [4.751, 2.705, 15.489], [7.536, 0.713, 11.765], [7.377, 2.581, 17.239], [0.164, 8.758, 17.187], [6.629, 5.742, 18.555], [7.708, 5.603, 20.949], [3.7, 5.277, 12.113], [2.52, 5.782, 16.465], [0.408, 4.099, 19.392], [2.577, 6.692, 12.177], [6.547, 7.209, 13.003], [6.8, 9.507, 15.624], [1.96, 8.114, 14.907], [0.742, 1.5, 17.006], [7.108, 2.724, 13.493], [6.004, 0.536, 18.788], [7.639, 2.772, 20.449], [2.456, 4.0, 15.514], [2.363, 10.099, 14.263], [4.397, 5.203, 17.594], [10.278, 7.122, 13.236], [0.4, 6.035, 15.861], [6.965, 8.528, 11.801], [8.032, 10.388, 16.788], [9.27, 2.91, 15.359], [10.432, 7.984, 15.283], [5.625, 3.136, 18.933], [8.448, 4.229, 14.217]]}, "structure_after_r2SCAN": {"cell_angstrom": [10.5, 10.5, 30.0], "elements": "Si Si Si Si O Si O O O O O O O O Si O Si O O O O Si Si O Si O Si Si O Si O Si O O Si O O Si Si O Si O O O Si O Si O O O O O O O O Si O O O Si O O O O O O Si O O O Si O O O O Hf Hf Hf O O Hf O Hf O Hf O O Hf O O Hf Hf O O Hf Hf O O Hf Hf O O O O Hf O O Hf O Hf O O Hf O O O O O O O Hf O O O O Hf Hf O O O O O Hf Hf O O O O O O O O Hf Hf O O O O O O Ti U Ti O Ti Ti O O O O O O U O O O O O O U O U", "tags": "1011010101001010100110011001000000101001000111001101111100101101010111101222222221111221111221211111112211122121212122121112112122111222121222221111111111111111111111111111", "positions_angstrom": [[1.34, 0.492, 17.3], [0.029, 0.477, 6.397], [4.39, 1.164, 11.111], [1.443, 1.106, 10.101], [0.359, 4.674, 5.757], [6.531, 1.155, 13.11], [9.82, 3.483, 7.78], [4.957, 1.095, 12.627], [0.684, 6.24, 7.967], [2.977, 2.036, 20.361], [0.181, 1.954, 5.745], [3.672, 9.9, 8.049], [10.368, 7.382, 10.293], [10.15, 7.222, 5.768], [4.594, 3.886, 9.665], [7.643, 7.976, 5.846], [10.343, 6.017, 9.371], [6.54, 6.491, 7.644], [8.519, 3.264, 5.477], [4.974, 10.402, 10.256], [1.246, 8.805, 12.093], [5.299, 6.483, 8.656], [2.772, 0.63, 7.447], [3.299, 4.438, 10.466], [7.886, 9.641, 11.321], [7.267, 3.893, 7.699], [9.726, 9.904, 8.918], [9.989, 3.485, 11.011], [4.418, 3.445, 8.148], [9.18, 8.419, 6.273], [9.658, 9.838, 5.597], [4.358, 3.107, 6.578], [4.987, 6.878, 5.566], [2.139, 1.494, 8.675], [2.927, 2.685, 14.43], [1.559, 10.446, 6.605], [5.113, 5.922, 12.251], [0.732, 6.16, 6.337], [6.57, 6.749, 6.056], [5.285, 7.996, 9.232], [3.713, 6.039, 6.228], [9.44, 8.628, 7.892], [3.912, 6.239, 7.832], [5.001, 2.536, 10.472], [4.261, 9.227, 9.408], [5.192, 7.713, 19.654], [8.556, 4.02, 8.654], [9.779, 0.637, 7.841], [2.068, 9.994, 16.267], [1.489, 6.709, 17.322], [2.232, 6.563, 5.836], [0.47, 2.205, 10.753], [5.565, 5.216, 9.645], [9.291, 9.238, 12.01], [8.631, 3.268, 10.087], [10.32, 8.034, 11.782], [7.074, 5.351, 5.406], [8.817, 5.601, 8.977], [7.672, 5.639, 13.191], [9.993, 3.36, 6.168], [9.586, 3.651, 12.575], [2.753, 0.967, 11.09], [3.708, 4.437, 5.88], [0.566, 10.215, 9.826], [3.584, 1.677, 6.489], [3.282, 3.592, 13.146], [7.146, 3.866, 6.074], [0.286, 4.792, 10.373], [3.052, 8.538, 10.247], [8.35, 9.881, 9.78], [2.695, 8.124, 11.744], [5.812, 2.971, 5.844], [1.096, -0.486, 18.6], [-0.247, 5.861, 24.289], [6.756, 5.86, 24.282], [3.256, 9.742, 22.812], [5.005, 1.906, 23.912], [6.755, 9.744, 22.813], [5.005, 3.377, 22.52], [8.508, 5.905, 22.327], [8.504, 1.906, 23.919], [3.528, 5.847, 15.235], [1.577, 0.563, 20.322], [-0.346, -0.586, 20.689], [8.462, 0.888, 20.246], [5.006, 5.904, 22.326], [8.506, 3.377, 22.528], [5.208, 5.874, 16.419], [8.584, 4.686, 18.661], [3.45, 4.754, 20.422], [6.446, 8.874, 18.642], [6.756, 4.492, 22.809], [6.751, 3.054, 24.34], [8.599, 2.265, 18.501], [-0.244, 4.494, 22.815], [4.716, 1.217, 16.892], [2.29, 1.221, 14.054], [8.022, 7.705, 19.239], [8.378, 1.03, 16.842], [2.951, 3.511, 18.929], [-0.051, 1.924, 20.083], [5.581, 7.591, 14.353], [1.502, 0.657, 22.33], [1.504, 8.63, 22.528], [6.803, 3.413, 18.673], [8.0, 8.106, 14.694], [4.557, -0.42, 15.637], [-0.247, 9.744, 22.815], [5.007, 0.654, 22.329], [5.096, 5.885, 20.168], [1.502, 5.908, 22.331], [0.154, 9.73, 14.403], [3.255, 4.492, 22.811], [6.8, 0.163, 14.359], [3.257, 5.859, 24.285], [5.788, 7.737, 16.936], [8.504, 8.628, 22.523], [3.256, 3.051, 24.338], [6.714, 4.862, 15.595], [5.006, 8.626, 22.522], [4.874, 0.972, 20.249], [3.296, -0.437, 20.706], [8.516, -0.259, 18.62], [-0.245, 0.611, 24.29], [3.55, 8.882, 12.906], [8.737, 6.027, 20.195], [1.505, 1.906, 23.915], [1.058, 3.935, 18.184], [6.754, 8.302, 24.34], [-0.248, 8.304, 24.34], [-0.119, 7.06, 19.876], [-0.397, 4.495, 20.667], [-0.568, 8.664, 18.916], [1.504, 7.156, 23.916], [3.256, 8.301, 24.339], [-0.245, 3.054, 24.342], [2.54, 1.539, 17.709], [6.755, 0.611, 24.289], [6.734, -0.445, 20.593], [3.254, 0.609, 24.284], [1.505, 3.378, 22.526], [8.505, 0.657, 22.333], [5.006, 7.154, 23.912], [8.504, 7.155, 23.913], [4.141, 2.466, 15.458], [7.389, 0.57, 11.86], [6.577, 2.072, 17.038], [-0.695, 8.359, 16.89], [5.798, 5.185, 18.318], [6.802, 4.894, 20.647], [3.518, 5.1, 12.135], [1.758, 5.328, 16.206], [-0.442, 3.516, 19.139], [2.45, 6.563, 12.012], [6.412, 7.032, 12.892], [6.116, 9.162, 15.358], [1.508, 7.72, 14.816], [-0.083, 1.024, 16.817], [6.953, 2.694, 13.419], [5.056, -0.044, 18.532], [6.747, 2.11, 20.251], [1.767, 3.58, 15.227], [2.126, 9.657, 14.288], [3.496, 4.822, 17.46], [10.057, 6.995, 12.975], [-0.502, 5.59, 15.365], [6.888, 8.395, 11.716], [7.084, 9.9, 16.773], [8.744, 2.674, 15.45], [9.862, 7.713, 14.969], [4.783, 2.591, 18.68], [8.263, 4.118, 14.278]]}, "run_times": ["melt and quench of 2 cells with the learned potential PET-MAD, 64 runs (172 atoms): 2,239 to 7,518 s each on 4 vCPUs (AMD EPYC, Intel Xeon).", "r²SCAN relaxation, 127 runs (172 atoms): 419 to 7,161 s each on 16 vCPUs (AMD EPYC, Intel Xeon).", "HSE06 single point, 3 runs (172 atoms): 728 to 854 s each on 16 vCPUs (AMD EPYC)."]}